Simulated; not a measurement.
{"formula": "Zr3CBiN", "space_group": "P-3m1", "property": "Bader charges", "method": {"name": "r²SCAN, with Bader's analysis of the density", "program": "our DFT code", "known_error": "In our tests on over 100 crystals, our DFT code's and VASP's mean charges of an element differed by 0.01 e in the median, and by about 0.3 e at most, in perchlorates, where our DFT code's match a calculation with all the electrons."}, "notes": ["Sites are numbered by element in the order of the structure's list, and are given only where an element's atoms differ by 0.05 e or more.", "A Bader charge is not an oxidation state: in a salt it's usually smaller, and in an alloy it also counts how the atoms share the space.", "Our own script averages the atoms' charges, and gives any maximum of the density on a bond between two like atoms of a non-metal or metalloid to those atoms.", "Electrons between the atoms, as in an electride, count as an atom's unless the density has a maximum there.", "The values leave out spin–orbit coupling."], "values": {"mean_charges_e": {"Zr": 1.69, "C": -2.13, "Bi": -0.95, "N": -1.98}, "charges_of_unlike_sites_e": {"Zr1": 1.9, "Zr2": 1.9, "Zr3": 1.53, "Zr4": 1.64}, "mean_basin_volumes_Å3": {"Zr": 13.5, "C": 15.0, "Bi": 29.6, "N": 13.1}}, "structure": {"cell": {"a": 3.396, "c": 19.703}, "sites": [["Zr", "1a", 0, 0, 0], ["Zr", "1b", 0, 0, 0.5], ["Zr", "2d", "1/3", "2/3", 0.1247], ["Zr", "2d", "1/3", "2/3", 0.3707], ["C", "2d", "1/3", "2/3", 0.571], ["Bi", "2c", 0, 0, 0.2467], ["N", "2d", "1/3", "2/3", 0.9347]], "relaxed_in": "r²SCAN", "starting_structure": "a calculated one from the Open Quantum Materials Database"}, "ground_state": {"method": "r²SCAN", "program": "our DFT code", "energy_above_hull_meV_per_atom": 110, "magnetic_order": "none"}, "run_times": {"this_property": ["Our DFT code, r²SCAN single point with Bader charges (12 atoms, 450 k-points): 20 s on 4 vCPUs (AMD EPYC)."]}}